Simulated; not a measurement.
{"film": "amorphous In–Ga–Zn oxide (In:Ga:Zn = 1:4:1)", "defect": "an oxygen vacancy", "method": "Plane-wave PAW DFT in VASP 6.6.1, with the potentials In_d, Ga_d_GW, Zn, O and H, at 450 eV, in a periodic amorphous cell of about 72 metal atoms, made self-consistent at the one k-point (¼, ¼, ¼). Each run begins with a rough one in PBEsol, which in a charged cell gives a BRMIX warning, as it starts from neutral atoms. Every run is a single point at a structure that r²SCAN relaxed in our DFT code, in a cell that a learned potential had quenched. A defect's structure is a minimum from a search about one site. It needn't be the lowest there, nor its charge the stable one. The cell has one defect for about 100 O, and a uniform background cancels any charge. Its O are matched to the perfect film's by the least movement, which also names any vacant site, and a distance from the defect is from the nearest of that site and its H. r²SCAN and LAK are meta-GGAs, and HSE06 is a screened hybrid. A quadrupole coupling, as NMR sees it, is C_Q = eQV_zz/h, where V_zz is the largest principal value in size of the electric field gradient at the nucleus, with the atoms at rest and no spin. η is that tensor's asymmetry, from 0 to 1, and near 1 the sign of C_Q means little. Q is 2.85783 for ²H, −25.58 for ¹⁷O, 772 for ¹¹⁵In, 107 for ⁷¹Ga and 122 for ⁶⁷Zn, in mb (Pyykkö, Mol. Phys. 116, 1328, 2018), the last good to 8%. The cores are frozen, so their polarisation is left out. The atoms described are any H, any hydroxyl's O, the nearest metal to any H on metal and, where electrons are trapped, the nearby metal or pair of metals whose spheres gain most s electrons in r²SCAN. Beside an H, those must also match the metals that hold the electrons in our DFT code. If that leaves no O or no metal, the most changed one is added, which is that within 4 Å whose 1s level the defect moves most, up or down. In, Ga and Zn count as bonded to O within 2.65, 2.35 and 2.5 Å, and to H within 2.45, 2.2 and 2.25, and H to O within 1.3.", "film's_making": "The film is modelled by 8 cubic, periodic and stoichiometric cells of 174 atoms, with no surface and no hydrogen of their own. A learned potential cooled each from a melt, at 10 K/ps from 1,900 to 700 K, at no pressure. r²SCAN relaxed the cells to zero pressure, though a cube keeps a shear stress of about 1 GPa, and aged them: it put a vacancy (neutral, and +2) or a proton at each O, or a hydride beside each metal atom, relaxed, undid that and relaxed again, and kept any form that was over 0.04 eV lower with no O–O or metal–metal bond. A wider search can still find lower ones. A sputtered or ALD film isn't made so, and its structure may differ.", "known_errors": "Against PySCF's r²SCAN with all electrons in 11 small molecules, the gradients at In, Ga and Zn were on average 10 to 12% too small with the usual potentials, and 2 to 4% with semicore ones, which free the next s and p shells. With either they were about 4% too small at O, and 3% too large at H. In four cells of amorphous InGaZnO₄, semicore potentials raised In's by 10%, Ga's by 9% and Zn's by 4%. No value here is corrected for that. In five defects' cells with the usual potentials, a cutoff of 600 eV or four k-points moved an element's in r²SCAN by under 1% on average. No larger cell was tried, and no second code has repeated a film.", "lab_check": "Against seven measured couplings of Zn, Ga and O in crystalline oxides and hydroxides, r²SCAN's median miss was 20%, which misses our bar of 15%, LAK's 20% and HSE06's 18%. r²SCAN's were 20 to 26% too small at three Ga, 43% at the one Zn, and up to 17% too large at three O. With semicore potentials, which we tried afterwards, its median miss was 18%. We found none at In or H, or in a film.", "series": "Quadrupole couplings: oxygen vacancies in amorphous In–Ga–Zn oxide (In:Ga:Zn = 1:4:1)", "cell": {"name": "cell 1, site 158", "atoms_with_no_defect": "In12 Ga48 Zn12 O102", "side_Å": 12.91, "film's_density_g/cm³": 5.53}, "charge": "+2", "metals_about_the_vacant_site_in_the_perfect_film": "InGa2", "atoms_within_4_Å_of_the_defect_or_described_below,_by_their_numbers_in_this_cell,_xyz_in_Å": "the vacant site: 0.00 0.00 0.00; O 115: -1.93 -0.94 0.91; Ga 55: -2.19 -0.42 -1.01; In 1: -0.66 -0.16 2.42; O 82: -0.49 2.70 0.21; O 145: 0.94 1.16 2.40; Ga 45: 1.13 2.44 1.08; O 141: 1.75 0.36 -2.30; Ga 25: 2.82 0.09 -0.75; O 85: 2.42 1.87 -0.17; O 146: 2.99 -0.28 1.02; O 172: 0.77 -2.66 -1.70; O 83: 0.67 -1.74 2.69; O 132: -3.10 1.03 -0.28; Ga 53: -2.23 2.39 0.71; O 113: -2.03 0.53 -2.61; O 110: -2.21 -2.18 -1.44; O 134: -2.16 1.39 2.33; Ga 51: 2.37 -1.69 1.98; Ga 16: 1.61 -1.46 -2.85; O 159: -0.16 -1.31 -3.65; O 162: 3.27 -1.60 -1.53; Ga 36: -3.73 0.02 1.38", "nuclei": [{"nucleus": "¹⁷O of atom 162", "is": "the most changed O within 4 Å", "neighbours_(and_how_many_O_each_metal_has)": "Ga at 1.87 Å (4 O), Ga at 1.92 Å (4 O), Ga at 2.12 Å (5 O)", "from_the_defect_Å": 3.95, "in_the_perfect_film": "Ga at 1.81 Å (4 O), Ga at 1.94 Å (6 O), Ga at 1.98 Å (5 O)", "moved_from_there_Å": 0.38, "in_the_perfect_film_in_r²SCAN": {"C_Q_MHz": 4.16, "η": 0.93}, "C_Q_MHz": {"r²SCAN": 4.49, "LAK": 4.3, "HSE06": 4.59}, "η": {"r²SCAN": 0.72, "LAK": 0.73, "HSE06": 0.73}}, {"nucleus": "⁷¹Ga of atom 55", "is": "the most changed metal within 4 Å", "neighbours": "O at 1.81, 1.86, 1.87 and 2.00 Å; nearest metal Ga at 2.88 Å", "from_the_defect_Å": 2.45, "in_the_perfect_film": "O at 1.87, 1.87, 1.95, 1.95 and 2.15 Å; nearest metal Ga at 3.06 Å", "moved_from_there_Å": 0.58, "in_the_perfect_film_in_r²SCAN": {"C_Q_MHz": 14.7, "η": 0.66}, "C_Q_MHz": {"r²SCAN": 52.0, "LAK": 51.9, "HSE06": 53.6}, "η": {"r²SCAN": 0.46, "LAK": 0.46, "HSE06": 0.47}}], "other_atoms_within_4_Å": {"columns": "the atom (and its neighbours), its distance from the defect in Å, C_Q in MHz in the perfect film in r²SCAN, the same here in r²SCAN, LAK and HSE06, and η here in r²SCAN", "rows": ["O 115 (In2Ga2) 2.33 2.33 2.35 2.20 2.42 0.57", "In 1 (5 O, was 6 O) 2.51 213 218 214 228 0.29", "O 82 (Ga2Zn) 2.76 4.84 -4.79 -4.50 -5.00 0.90", "O 145 (InGa2) 2.83 3.87 4.58 4.37 4.72 0.42", "Ga 45 (4 O) 2.90 -15.0 -10.9 -11.0 -11.4 0.58", "O 141 (Ga3) 2.91 5.79 4.89 4.52 5.08 0.89", "Ga 25 (4 O) 2.92 19.5 54.6 54.7 56.2 0.20", "O 85 (Ga3, was Ga3Zn) 3.07 3.20 4.74 4.40 4.94 0.69", "O 146 (Ga2Zn) 3.18 5.69 5.95 5.58 6.11 0.18", "O 172 (Ga3) 3.25 4.50 4.58 4.20 4.82 0.41", "O 83 (InGa2) 3.27 4.90 5.23 4.90 5.44 0.47", "O 132 (Ga3, was InGa3) 3.28 -2.14 -3.22 -3.06 -3.33 0.72", "Ga 53 (4 O) 3.34 16.4 -18.1 -18.1 -18.7 0.98", "O 113 (InGa2) 3.35 5.30 5.21 4.72 5.50 0.36", "O 110 (InGa2) 3.42 5.88 5.60 5.16 5.85 0.28", "O 134 (InGa3, was InGa2) 3.47 3.84 3.16 3.02 3.26 0.71", "Ga 51 (4 O) 3.53 18.4 21.2 21.2 21.8 0.15", "Ga 16 (5 O) 3.58 -19.1 -23.4 -23.5 -24.4 0.12", "O 159 (Ga3) 3.88 4.90 5.09 4.73 5.28 0.55", "Ga 36 (6 O, was 5 O) 3.97 -12.7 11.2 11.3 11.6 0.98"]}, "run_times": ["r²SCAN ground state, with core levels and field gradients, in VASP, 2 runs (173 to 174 atoms): 453 to 873 s each on 16 vCPUs (AMD EPYC).", "LAK ground state, with core levels and field gradients, in VASP (173 atoms): 1,075 s on 16 vCPUs (AMD EPYC).", "HSE06 ground state, with core levels and field gradients, in VASP (173 atoms): 3,133 s on 16 vCPUs (AMD EPYC)."]}